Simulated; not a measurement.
{"formula": "Y4NiPt3", "space_group": "Pm", "property": "orbital make-up of the electronic states", "method": {"name": "r²SCAN, with Löwdin's projections of the states", "program": "our DFT code", "known_error": "In our tests on 61 crystals, our DFT code and VASP agreed within 0.05 eV on a centre and 1 point on a share nine times in ten, but another choice of orbitals often changes a share by 10 to 60% of itself, and typically moves a centre by 0.1 eV, or by 0.3 for an early metal's d and 0.7 for a metal's p."}, "notes": ["Our DFT code projects the states on free atoms' orbitals, made orthogonal by Löwdin's method, and our own script averages over energy, so counts and shares are approximate.", "A shell's centre is the mean energy of the middle 80% of its filled states, over all its element's atoms, and its marks are the means around their 10% and 90% points. Its count includes its share of the bonds, so a formally empty shell has one too.", "Energies are from the Fermi level, and states are counted down to −12 eV, or −17 for Y 4d. A shell may have gaps between its marks, so its centre is a mean and needn't be a level. Weight in a distant band can pull a mark far out, and the centre too.", "Densities of states are of both spins, and are converged to about 5%, except beside narrow peaks and in dips. Those at the Fermi level are averaged over about 0.1 eV, so beside a steep edge they take in its tail.", "The rest of the states lies in shells that aren't named, such as most elements' outer s, or in no orbital, as between the atoms. Most metals' empty p shells aren't projected on, so their neighbours' counts and shares take in part of that weight.", "The d shell of Y is wide enough to take in part of the neighbours' states, so its weight in the filled states and at the Fermi level can be too high.", "These states are calculated without spin–orbit coupling, which would split Pt 5d."], "values": {"filled_shells": {"Y 4d": {"electrons_per_atom": 2.0, "centre_eV": -2.53, "lower_mark_eV": -4.8, "upper_mark_eV": -0.3}, "Ni 3d": {"electrons_per_atom": 8.9, "centre_eV": -1.47, "lower_mark_eV": -2.5, "upper_mark_eV": -1.1}, "Pt 5d": {"electrons_per_atom": 9.0, "centre_eV": -3.55, "lower_mark_eV": -4.6, "upper_mark_eV": -2.2}}, "states_at_the_fermi_level_per_eV_per_atom": 0.61, "mean_states_per_eV_per_atom_in_ranges_from_the_fermi_level": {"−1.5 to 0 eV": 0.84, "−0.3 to 0 eV": 0.56, "0 to 0.3 eV": 0.63, "0 to 1.5 eV": 0.72}, "shares_at_the_fermi_level_percent": {"Y 4d": 61, "Pt 5d": 7, "Ni 3d": 6, "the rest": 26}, "states_at_the_fermi_level_per_eV_per_atom_of_its_element": {"Y 4d": 0.75, "Ni 3d": 0.31, "Pt 5d": 0.11}}, "structure": {"cell": {"a": 5.537, "b": 4.401, "c": 7.11, "beta": 90.64}, "sites": [["Y", "1a", 0, 0, 0], ["Y", "1a", 0.2256, 0, 0.5028], ["Y", "1b", 0.4981, 0.5, 0.8632], ["Y", "1b", 0.7221, 0.5, 0.3658], ["Ni", "1a", 0.7264, 0, 0.6456], ["Pt", "1a", 0.5169, 0, 0.1369], ["Pt", "1b", 0.2079, 0.5, 0.2284], ["Pt", "1b", 0.9933, 0.5, 0.7197]], "relaxed_in": "r²SCAN", "starting_structure": "a calculated one from the Open Quantum Materials Database"}, "ground_state": {"method": "r²SCAN", "program": "our DFT code", "energy_above_hull_meV_per_atom": 1, "magnetic_order": "none"}, "notes_on_the_results": {"notes": ["Within 1.5 eV of the Fermi level the density of states, per eV and atom and averaged over about 0.1 eV, is highest (2.58) at the lower end of that range. Within 1.5 eV of the Fermi level it is lowest (0.34) at −1.00 eV."]}, "run_times": {"this_property": ["Our DFT code, r²SCAN single point with density of states (8 atoms, 280 k-points, 1,800-point k-mesh for the density of states): 55 s on 16 vCPUs (AMD EPYC)."]}}